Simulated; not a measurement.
{"step": "Ti(CH3CH(CH3)O)4* → Ti(CH3CH(CH3)O)3* + CH3CH(CH3)O*", "covered_by": "Ti*, 32 in the cell, or 17.6 a nm²", "face": "C54-TiSi₂(111)", "about": "Part of a network of reactions for the thermal atomic layer deposition of TiSi2 on itself. The slab was cut from the crystal at rev-vdW-DF2's lattice (a = 4.805, b = 8.267, c = 8.541 Å), and is 6.9 Å thick, with its lowest 42% of atoms held and Si outermost. In rev-vdW-DF2 it had the lowest surface energy of 26 endings of 9 low-index faces that aren't polar, each in its smallest cell, at chemical potentials midway between those of the film's equilibria with its two neighbouring solids. In rev-vdW-DF2's tests of this slab with Cl, CO and an adatom, a finer k-mesh than the energies' moved an energy of adsorption by up to 0.01 eV (1.1%), a wider cell (where the site was the same) by 0.006 eV (0.5%), and more held layers by 0.04 eV (3.5%), where the percentages are of those energies' mean size. The film is taken to be this form of the crystal, though it may grow in another, or be amorphous.", "method": "Plane-wave PAW DFT in our DFT code. rev-vdW-DF2 made the structures and vibrations, from starts that learned potentials proposed, and r²SCAN+rVV10, optB88-vdW and RPBE are single points on those structures. optB88-vdW is close kin to rev-vdW-DF2, so their agreement shows little. RPBE has no dispersion, so it binds large fragments too weakly, to the slab and to each other. A star marks what is adsorbed. Energies are electronic, with no zero-point energy unless they say so. PET-MAD ran with D3 dispersion. The slab is Ti32Si64, with its lowest 40 atoms held, in a cell of 1.82 nm² by 27.5 Å, with a dipole correction. Its k-mesh is 2×2 shifted for structures and 2×2 shifted for energies, which are extrapolated from a Gaussian smearing of 0.2 eV. Each energy had a search for lower electronic states. rev-vdW-DF2's also tested for a magnet, and the other methods have spin only where it found one. In a bond or a structure the slab's atoms are marked (s) and the layer's (l), and z is from the slab's highest atom under the layer alone. Atoms count as bonded within 1.22 times the sum of their covalent radii plus 0.1 Å, and hollows of different stacking aren't told apart. Wavenumbers are with the slab held still, so by the reduced mass the stretch of a bond to one of its atoms is too low, by up to about half where that atom is much the lighter. The layer is held still too, so the stretch of a heavy atom's bond to one of its light atoms can be several times too low. The layer serves as the surface. Its atoms stay near their places in the lowest arrangement found in which all touch the slab, and none of the slab's moves by over about 1.8 Å. Each energy is taken against that layer alone. Whatever the equation names is added to the whole layer. Whether such a layer would form, or last at a process's temperature, isn't tested here. Each reactant and product is at its lowest found, in a cell of its own with the whole layer.", "the_layer_alone_in_rev-vdW-DF2": {"copies_by_their_bonds": {"Ti to 3 Si and 1 Ti": 8, "Ti to 1 Si": 8, "Ti to 2 Si": 8, "Ti to 4 Si and 2 Ti": 8}, "contacts_of_bonding_length_between_copies": {"Ti–Ti": 104}, "it_rebuilds_the_face": "It moves atoms of the slab by up to about 0.9 Å."}, "search": "The learned potential PET-MAD began 18 scans and 40 guesses with the bonds half made, and refined the lowest. DFT tried 4 of its lowest paths, and a lower one may exist. Moves between sites are taken to be faster than the step.", "known_errors": ["Against 15 barriers of small molecules on Ru, Rh, Ir and NiAl, derived from measurements (three are those of functionals that match molecular beams, one of them RPBE), the mean absolute error was 0.41 eV (46% of the mean size) in rev-vdW-DF2, 0.50 (55%) in r²SCAN+rVV10, 0.35 (39%) in optB88-vdW and 0.16 (18%) in RPBE. On average rev-vdW-DF2 put the 7 from the gas 0.56 eV (77%) too low, the 5 splittings on the surface 0.29 eV (31%) too low and the 3 recombinations 0.28 eV (22%) too high. In rev-vdW-DF2, 29 differences between them of over 0.2 eV (0.87 on average) were 58% off, and 86% had the right sign. So rev-vdW-DF2 missed our pass mark (0.2 eV and 25%, with differences under 50% off and 85% right in sign). RPBE met it. Trends between faces are barely tested. No measured case had a halogen, a precursor or a large ligand, or was on Mo or a silicide.", "In all 26 whole reactions that were checked against tabulated enthalpies (of metal halides, carbonyls and RuO₄), all four methods put the way from the gaseous precursor to the film too far uphill, by a mean 1.6 to 1.9 eV a molecule (47% to 57% of the mean size). Their spread doesn't show this error, and how it's shared among the steps is unknown.", "That check is of clean faces. Among spectators only two values were checked, water's binding among O on Ru and CO's barrier to burning among O on Rh (with 0.44 of a layer, against the measured 0.5), and the mean absolute error was 0.18 eV (20% of the mean size) in rev-vdW-DF2, 0.33 (37%) in r²SCAN+rVV10, 0.18 (21%) in optB88-vdW and 0.27 (30%) in RPBE. These are too few for a pass.", "A lower arrangement may exist. A fragment that is no step's reactant has seldom had such a start.", "Of 161 random states and tops on covered faces, a search twice as long from another seed found one lower by over 0.1 eV for 29 (18%), by 1.12 eV at most, and only a higher one for 25. It found one for 1 of the 2 that had none.", "In 14 random cases with no spin in the narrower cells, VASP's r²SCAN+rVV10 gave the saddles' heights over their two ends within 0.008 eV of this program's on average (1.0% of their mean size), and 0.04 eV at worst."], "outcome": "On the lowest proposed path DFT couldn't converge this step's saddle, so the barrier is only an estimate, which may be too high or too low. The top is no stationary point: DFT relaxed it with its reacting coordinates held where PET-MAD's path was highest, and with springs on any other bond within the adsorbate that was about to part. ", "top_above_the_reactants_eV": {"clean": {"rev-vdW-DF2": 1.4, "r²SCAN+rVV10": 1.46, "optB88-vdW": 1.44, "RPBE": 1.27}}, "top_above_the_free_molecule_eV": {"clean": {"rev-vdW-DF2": -0.52, "r²SCAN+rVV10": -0.62, "optB88-vdW": -0.73, "RPBE": 1.58}}, "in_rev-vdW-DF2": {"apart": {"Ti(CH3CH(CH3)O)4*": "Ti to 6 Ti; O to 1 Ti (×2); C to 1 Ti; O to 2 Ti (×2)"}, "at_the_top": {"bonds_to_the_slab_Å": {"Ti1–Ti(l)": [2.74, 2.83, 2.83, 3.09, 3.3], "O12–Ti(l)": [2.03], "O23–Ti(l)": [2.09, 2.14], "C28–Ti(l)": [2.56], "H29–Ti(l)": [2.13], "O34–Ti(l)": [2.02], "C35–Ti(l)": [2.65], "O45–Ti(l)": [2.16, 2.23]}, "own_bonds_Å": {"C2–C6": 1.52, "C6–C8": 1.52, "Ti1–O12": 2.06, "C6–O12": 1.45, "C13–C17": 1.53, "C17–C19": 1.53, "C17–O23": 1.45, "C24–C28": 1.52, "C28–H29": 1.15, "C28–C30": 1.52, "Ti1–O34": 2.0, "C28–O34": 1.43, "C35–C39": 1.53, "C39–C41": 1.52, "Ti1–O45": 2.04, "C39–O45": 1.48}, "bader_charge_e": -2.06, "bader_charges_e": {"Ti1": 1.15, "C2": -0.02, "C6": 0.48, "C8": 0.02, "O12": -1.19, "C13": -0.03, "C17": 0.49, "C19": -0.04, "O23": -1.19, "C24": 0.02, "C28": 0.48, "C30": 0.03, "O34": -1.19, "C35": -0.08, "C39": 0.43, "C41": 0.02, "O45": -1.2}, "work_function_eV": {"the_layer_alone": 3.52, "with_it": 2.56}, "moment_of_the_cell_μB": {"the_layer_alone": 6.02, "with_it": 3.62}, "wavenumbers_cm-1": "65i 47 58 71 73 82 85 87 93 104 107 115 123 132 142 153 161 171 181 207 217 229 232 243 248 250 255 269 271 301 306 317 328 333 377 388 394 401 414 428 473 488 490 506 519 529 576 758 787 803 829 852 883 892 894 896 907 908 914 915 919 939 946 1078 1081 1086 1093 1095 1096 1106 1121 1122 1145 1149 1152 1249 1288 1294 1299 1302 1312 1312 1317 1336 1339 1340 1341 1355 1356 1358 1404 1408 1412 1416 1422 1425 1426 1429 1432 1439 1443 1444 1455 1458 1470 1475 1485 2410 2594 2779 2856 2867 2880 2896 2897 2923 2935 2937 2938 2939 2945 2957 2959 2980 2983 2988 2994 3002 3005 3007 3008 3013 3017 3030 3040"}}, "doubts": ["Some of these results are doubtful; see the notes after them."], "notes_on_the_results": {"doubts": ["Ti(CH3CH(CH3)O)4* has a moment in r²SCAN+rVV10 that differs from rev-vdW-DF2's by over 2 μB, so that energy may include the slab's own magnetism.", "In rev-vdW-DF2 1 of 4 starts of Ti(CH3CH(CH3)O)4* didn't stay as they were. The lowest of those moved an atom of the surface by 1.7 Å, 0.22 eV above the given state.", "The top has a moment in r²SCAN+rVV10 that differs from rev-vdW-DF2's by over 2 μB, so that energy may include the slab's own magnetism.", "The layer alone has a moment in r²SCAN+rVV10 that differs from rev-vdW-DF2's by over 2 μB, so that energy may include the slab's own magnetism."]}, "run_times": ["a search for a fragment's layers with the learned potential PET-MAD (139 atoms): 6,732 s on 16 vCPUs (AMD EPYC).", "anneals by molecular dynamics, and relaxations with a learned potential, and not DFT (128 atoms): 128 s on one shared H100.", "relaxations with a learned potential, and not DFT (128 atoms): 1 s on one shared H100.", "rev-vdW-DF2 relaxation of a slab in our DFT code, 4 runs (128 atoms): 596 to 873 s each on 16 vCPUs (AMD EPYC).", "rev-vdW-DF2 single point on a slab in our DFT code, with a search for lower electronic states, 4 runs (128 to 173 atoms): 262 to 2,814 s each on 16 vCPUs (AMD EPYC).", "a search for a fragment's poses with the learned potential PET-MAD (173 atoms): 4,784 s on 16 vCPUs (AMD EPYC).", "a search for a step's saddles with the learned potential PET-MAD (173 atoms): 3,128 s on 16 vCPUs (AMD EPYC).", "rev-vdW-DF2 search for a saddle and its ends in our DFT code, with the learned potential PET-MAD choosing the steps (173 atoms): 9,964 s on 16 vCPUs (AMD EPYC).", "r²SCAN+rVV10 single point on a slab in our DFT code, with a search for lower electronic states, 2 runs (128 to 173 atoms): 755 to 2,130 s each on 16 vCPUs (AMD EPYC).", "optB88-vdW single point on a slab in our DFT code, with a search for lower electronic states, 2 runs (128 to 173 atoms): 408 to 598 s each on 16 vCPUs (AMD EPYC).", "RPBE single point on a slab in our DFT code, with a search for lower electronic states, 2 runs (128 to 173 atoms): 278 to 420 s each on 16 vCPUs (AMD EPYC).", "rev-vdW-DF2 force constants of an adsorbate by finite differences in our DFT code, 8 runs (173 atoms): 2,847 to 3,715 s each on 16 vCPUs (AMD EPYC)."]}